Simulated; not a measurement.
{"formula": "PtN2", "space_group": "Pa-3", "property": "Bader charges", "method": {"name": "r²SCAN, with Bader's analysis of the density", "program": "our DFT code", "known_error": "In our tests on over 100 crystals, our DFT code's and VASP's mean charges of an element differed by 0.01 e in the median, and by about 0.3 e at most, in perchlorates, where our DFT code's match a calculation with all the electrons."}, "notes": ["A Bader charge is not an oxidation state: in a salt it's usually smaller, and in an alloy it also counts how the atoms share the space.", "Our own script averages the atoms' charges, and gives any maximum of the density on a bond between two like atoms of a non-metal or metalloid to those atoms.", "The values leave out spin–orbit coupling.", "The remaining notes are on the crystal's structure and ground state.", "The gap in r²SCAN is typically 20 to 30% too narrow, by our tests."], "caution": "The crystal's structure or ground state is in some doubt; see the notes after the results.", "values": {"mean_charges_e": {"Pt": 1.21, "N": -0.61}, "mean_basin_volumes_Å3": {"Pt": 12.6, "N": 7.7}}, "structure": {"cell": {"a": 4.82}, "sites": [["Pt", "4a", 0, 0, 0], ["N", "8c", 0.4151, 0.4151, 0.4151]], "relaxed_in": "r²SCAN", "starting_structure": "a calculated one from the Open Quantum Materials Database"}, "ground_state": {"method": "r²SCAN", "program": "our DFT code", "energy_above_hull_meV_per_atom": 359, "magnetic_order": "none"}, "notes_on_the_results": {"notes": ["The remaining notes are on the crystal's structure and ground state.", "Learned potentials relaxed some other structures of this formula and put them higher, and DFT didn't calculate them, so one may still be lower."]}, "run_times": {"this_property": ["Our DFT code, r²SCAN single point with Bader charges (12 atoms, 432 k-points): 11 s on 4 vCPUs (AMD EPYC)."]}}